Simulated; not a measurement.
{"formula": "C8H15ClN2O", "space_group": "P-1", "property": "spin–orbit splittings at the band edges", "method": {"name": "r²SCAN with spin–orbit coupling", "program": "dft", "known_error": "In our tests on 11 semiconductors with no atom heavier than tellurium, r²SCAN's split-off energies were typically 5% under the measured ones (in Carrier and Wei, arXiv:cond-mat/0403409), while its gaps are usually too narrow, and its spin splittings have had only one test against measurement (Sakano et al., arXiv:1205.3005)."}, "notes": ["The bands, and so the gap, were made self-consistent with spin–orbit coupling, with no atom moved.", "The crystal has an inversion, which with time reversal keeps every level twofold, so no band's spins are split.", "Coordinates of k are in the reciprocal axes of the conventional cell.", "The remaining notes are on the crystal's structure and ground state.", "In a crystal of molecules, the gap in r²SCAN+rVV10 was typically 35 to 45% narrower than by G₀W₀ in our tests."], "values": {"r²SCAN_gap_without_the_coupling_eV": 4.33, "r²SCAN_gap_with_the_coupling_eV": 4.33, "valence_top_at": "zone-boundary point k = (0.5, 0, 0.5)", "conduction_bottom_at": "near k = (0.04, 0.48, 0.52)", "valence_spin_splitting_meV": 0, "valence_spin_splitting_coefficient_α_eV_Å": 0, "conduction_spin_splitting_meV": 0, "conduction_spin_splitting_coefficient_α_eV_Å": 0}, "structure": {"cell": {"a": 7.215, "b": 7.295, "c": 10.06, "alpha": 81.02, "beta": 73.85, "gamma": 66.68}, "sites": [["C", "2i", 0.1166, 0.1762, 0.1215], ["C", "2i", 0.1734, 0.8955, 0.7463], ["C", "2i", 0.2064, 0.6128, 0.1526], ["C", "2i", 0.2077, 0.6649, 0.453], ["C", "2i", 0.2571, 0.455, 0.2622], ["C", "2i", 0.2982, 0.296, 0.4659], ["C", "2i", 0.3284, 0.1622, 0.1288], ["C", "2i", 0.3385, 0.1575, 0.3755], ["H", "2i", 0.0124, 0.3324, 0.1098], ["H", "2i", 0.0383, 0.6707, 0.1604], ["H", "2i", 0.1355, 0.0983, 0.0306], ["H", "2i", 0.1179, 0.7915, 0.3949], ["H", "2i", 0.18, 0.9725, 0.8293], ["H", "2i", 0.1235, 0.6622, 0.5609], ["H", "2i", 0.2258, 0.9666, 0.6474], ["H", "2i", 0.2747, 0.7373, 0.7511], ["H", "2i", 0.2535, 0.7332, 0.1633], ["H", "2i", 0.2847, 0.552, 0.0504], ["H", "2i", 0.3009, 0.2859, 0.5742], ["H", "2i", 0.3567, 0.6761, 0.4455], ["H", "2i", 0.3851, -0.0027, 0.3853], ["H", "2i", 0.3948, 0.2338, 0.0347], ["H", "2i", 0.4317, 0.0065, 0.1399], ["O", "2i", 0.033, 0.0846, 0.2455], ["N", "2i", 0.2472, 0.4792, 0.3939], ["N", "2i", 0.3134, 0.2582, 0.2502], ["Cl", "2i", 0.3356, 0.3432, 0.7887]], "relaxed_in": "r²SCAN+rVV10", "starting_structure": "a measured one from the Crystallography Open Database"}, "ground_state": {"method": "r²SCAN+rVV10", "program": "dft", "energy_above_hull_meV_per_atom": 173, "magnetic_order": "none"}, "notes_on_the_results": {"notes": ["Without the coupling, neither edge is a threefold level that lies clear of the other bands, so no split-off energy is given.", "The remaining notes are on the crystal's structure and ground state.", "Its volume ends 6% smaller than in the measured structure from which it began. The calculation leaves out thermal and zero-point expansion."]}, "run_times": {"this_property": ["r²SCAN single point, 2 runs (54 atoms): 7 s (24 k-points) and 14 s (90 k-points) on 16 vCPUs (AMD EPYC).", "r²SCAN single point with band energies, 2 runs (54 atoms, 24 k-points): 12 s (bands at 53 k-points) and 19 s (bands at 87 k-points) on 16 vCPUs (AMD EPYC).", "r²SCAN+SOC single point with band energies (54 atoms, 24 k-points, with a search for the band edges over many further k-points): 21 s on 16 vCPUs (AMD EPYC).", "Together these used 19 vCPU-minutes."]}}